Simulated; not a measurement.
{"formula": "SrYPt4", "space_group": "F-43m", "property": "orbital make-up of the electronic states", "method": {"name": "r²SCAN, with Löwdin's projections of the states", "program": "our DFT code", "known_error": "In our tests on 61 crystals, our DFT code and VASP agreed within 0.05 eV on a centre and 1 point on a share nine times in ten, but another choice of orbitals often changes a share by 10 to 60% of itself, and typically moves a centre by 0.1 eV, or by 0.3 for an early metal's d and 0.7 for a metal's p."}, "notes": ["Our DFT code projects the states on free atoms' orbitals, made orthogonal by Löwdin's method, and our own script averages over energy, so counts and shares are approximate.", "A shell's centre is the mean energy of the middle 80% of its filled states, over all its element's atoms, and its marks are the means around their 10% and 90% points. Its count includes its share of the bonds, so a formally empty shell has one too.", "Energies are from the Fermi level, and states are counted down to −12 eV, or −17 for Y 4d. A shell may have gaps between its marks, so its centre is a mean and needn't be a level. Weight in a distant band can pull a mark far out, and the centre too.", "Densities of states are of both spins, and are converged to about 5%, except beside narrow peaks and in dips. Those at the Fermi level are averaged over about 0.1 eV, so beside a steep edge they take in its tail.", "The rest of the states lies in shells that aren't named, such as most elements' outer s, or in no orbital, as between the atoms. Most metals' empty p shells aren't projected on, so their neighbours' counts and shares take in part of that weight.", "The empty d shell of Sr is projected on for the shares, and not for the counts.", "The d shells of Sr and Y are wide enough to take in part of the neighbours' states, so their weight in the filled states and at the Fermi level can be too high.", "These states are calculated without spin–orbit coupling, which would split Pt 5d."], "values": {"filled_shells": {"Y 4d": {"electrons_per_atom": 2.0, "centre_eV": -3.0, "lower_mark_eV": -5.6, "upper_mark_eV": -0.3}, "Pt 5d": {"electrons_per_atom": 9.1, "centre_eV": -3.38, "lower_mark_eV": -5.3, "upper_mark_eV": -1.4}}, "states_at_the_fermi_level_per_eV_per_atom": 0.73, "mean_states_per_eV_per_atom_in_ranges_from_the_fermi_level": {"−1.5 to 0 eV": 0.61, "−0.3 to 0 eV": 0.89, "0 to 0.3 eV": 0.45, "0 to 1.5 eV": 0.42}, "shares_at_the_fermi_level_percent": {"Pt 5d": 50, "Y 4d": 15, "Sr 4d": 9, "the rest": 26}, "states_at_the_fermi_level_per_eV_per_atom_of_its_element": {"Sr 4d": 0.4, "Y 4d": 0.67, "Pt 5d": 0.54}}, "structure": {"cell": {"a": 7.728}, "sites": [["Sr", "4a", 0, 0, 0], ["Y", "4c", 0.25, 0.25, 0.25], ["Pt", "16e", 0.6249, 0.6249, 0.6249]], "relaxed_in": "r²SCAN", "starting_structure": "a calculated one from the Alexandria database"}, "ground_state": {"method": "r²SCAN", "program": "our DFT code", "energy_above_hull_meV_per_atom": 60, "magnetic_order": "none"}, "notes_on_the_results": {"notes": ["Within 1.5 eV of the Fermi level the density of states, per eV and atom and averaged over about 0.1 eV, is highest (1.23) at −1.45 eV. Within 1.5 eV of the Fermi level it is lowest (0.28) at +0.40 eV."]}, "run_times": {"this_property": ["Our DFT code, r²SCAN single point with density of states, 2 runs (6 atoms, 8×8×8 k-mesh, 15×15×15 k-mesh for the density of states): 28 to 33 s each on 4 vCPUs (AMD EPYC).", "Of these, the runs added for the analysis of the shells (methods run: r²SCAN) used 1.9 vCPU-minutes.", "Of these, the runs added for the analysis of the Fermi level (methods run: r²SCAN) used 2.2 vCPU-minutes.", "A calculation may also rest on runs that weren't added for it."]}}